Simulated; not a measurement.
{"formula": "Li3NiIn2O6", "space_group": "C2/m", "property": "electric field gradients and quadrupole couplings", "method": {"name": "r²SCAN+U (U = 2.4 eV on Ni)", "program": "our DFT code", "known_error": "In our tests on 74 crystals, none a known magnet or with a U, 83 quadrupole couplings lay typically 10% from the measured ones, but small ones can be far off, and in four salts with nearly degenerate d orbitals Fe's Mössbauer splittings were mostly 1.6 to 3 times too large."}, "notes": ["The gradients are for atoms at rest. Vzz is the tensor's principal value of largest size. A coupling is the size of eQVzz/h, for the isotope's tabulated quadrupole moment Q (Stone, IAEA, INDC(NDS)-0833, 2021). A site's number counts its element's sites in the structure's order.", "Spin–orbit coupling is left out, which can move the gradients at and beside In. In our tests it moved some heavy elements' by next to nothing, and Bi's in Bi₂Se₃ by over half.", "The gradient at Ni is less sure than the known error says. In our repeats of gradients over 0.3 × 10²¹ V/m² that passed our other checks, our DFT code's and VASP's sizes differed by over a quarter at 17 of 48 sites of Ni and 12 of 44 of Ir, against 4% of all others.", "The gradients are those of the magnetic state, whose order, uneven filling of the orbitals or slight distortion can give a site a gradient or an asymmetry that the structure's symmetry forbids. Where it makes a site's atoms differ, the largest is given. An NQR line leaves out the hyperfine field of that order, which would split it.", "The remaining notes are on the crystal's structure and ground state.", "In our tests on oxides, the gap in r²SCAN with a U missed measured ones by 0.5 eV on average, and was about as often too wide as too narrow.", "r²SCAN+U can choose the wrong magnetic order, or give one to a crystal that really has none."], "caution": "Some of these results are doubtful; see the notes after them.", "structure": {"cell": {"a": 5.284, "b": 9.357, "c": 5.135, "beta": 108.2}, "sites": [["Li", "2a", 0, 0, 0], ["Li", "4g", 0, 0.3542, 0], ["Ni", "2d", 0, 0.5, 0.5], ["In", "4h", 0, 0.1703, 0.5], ["O", "4i", 0.272, 0, 0.7217], ["O", "8j", 0.234, 0.3441, 0.7407]], "relaxed_in": "r²SCAN+U (U = 2.4 eV on Ni)", "starting_structure": "a calculated one from the Alexandria database"}, "values": {"sites": {"Li1": {"Vzz_1e21_V_per_m2": 0.22, "asymmetry": 0.2, "isotope": "7Li", "quadrupole_coupling_size_MHz": 0.21, "highest_NQR_line_MHz": 0.105}, "Li2": {"Vzz_1e21_V_per_m2": -0.13, "asymmetry": 0.36, "isotope": "7Li", "quadrupole_coupling_size_MHz": 0.126, "highest_NQR_line_MHz": 0.064}, "Ni": {"Vzz_1e21_V_per_m2": 8.3, "asymmetry": 0.03, "isotope": "61Ni", "quadrupole_coupling_size_MHz": 32.5, "highest_NQR_line_MHz": 16.3}, "In": {"Vzz_1e21_V_per_m2": -5.58, "asymmetry": 0.96, "Vzz_axis": "at 15° to its shortest bond (to O)", "isotope": "115In", "quadrupole_coupling_size_MHz": 104, "highest_NQR_line_MHz": 16.0}, "O1": {"Vzz_1e21_V_per_m2": 7.48, "asymmetry": 0.28, "isotope": "17O", "quadrupole_coupling_size_MHz": 4.63, "highest_NQR_line_MHz": 1.37}, "O2": {"Vzz_1e21_V_per_m2": 2.03, "asymmetry": 0.92, "isotope": "17O", "quadrupole_coupling_size_MHz": 1.26, "highest_NQR_line_MHz": 0.337}}}, "ground_state": {"method": "r²SCAN+U", "program": "our DFT code", "energy_above_hull_meV_per_atom": 47, "magnetic_order": "antiferromagnetic"}, "notes_on_the_results": {"notes": ["By Löwdin's projections, In's p orbital along the axis of Vzz holds 0.43 electrons, and the two across it 0.42 each on average. These counts move charge from anions to cations, so they compare only between sites with like neighbours, and to about 0.03 electron. In our tests an imbalance of under 0.2 electron followed the gradient poorly.", "Where the asymmetry is near 1, Vzz's sign and axis say little.", "The remaining notes are on the crystal's structure and ground state.", "Started from a learned potential's guess instead, DFT relaxes the crystal into another form, with space group C2/m and 10.19 Å³ per atom, which is 9 meV per atom lower, and which the energy above the hull doesn't count.", "The electrons with a U may settle in several states, and this is the lowest that a search found in this cell."]}, "run_times": {"this_property": ["Our DFT code, r²SCAN+U single point with electric field gradients (24 atoms, 144 k-points, spin-polarised): 14 s on 16 vCPUs (AMD EPYC).", "Our DFT code, r²SCAN+U single point (24 atoms, 144 k-points, spin-polarised): 47 s on 16 vCPUs (Intel Xeon).", "Together these used 16 vCPU-minutes."]}}